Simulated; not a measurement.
{"formula": "BiCl3", "space_group": "P-31m", "property": "band gap", "method": {"name": "HSE06, without phonons or spin–orbit coupling, but for the values that name the coupling", "program": "dft", "known_error": "In our tests on 56 compounds of Tl, Pb or Bi, HSE06 without spin–orbit coupling missed the measured gap by 0.5 eV on average, and was usually too wide."}, "notes": ["The change that spin–orbit coupling makes to the gap is from HSE06 made self-consistent with it.", "In our tests on 16 gaps under 4 eV, HSE06 with the coupling was 0.2 eV narrower than measured on average, and it can be 1 eV narrower in an ionic crystal."], "caution": "The crystal's structure or ground state is in some doubt; see the notes after the results.", "values": {"band_gap_eV": 3.93, "gap_type": "direct", "valence_top_at": "A", "conduction_bottom_at": "A", "least_direct_gap_eV": 3.93, "band_gap_with_spin_orbit_eV": 3.0, "least_direct_gap_with_spin_orbit_eV": 3.0}, "structure": {"cell": {"a": 6.895, "c": 6.009}, "sites": [["Bi", "2c", "1/3", "2/3", 0], ["Cl", "6k", 0.3447, 0, 0.2541]], "relaxed_in": "r²SCAN+rVV10", "starting_structure": "a calculated one from the Open Quantum Materials Database"}, "ground_state": {"method": "r²SCAN+rVV10", "program": "dft", "energy_above_hull_meV_per_atom": 33, "band_gap_eV": 3.39, "band_gap_with_spin_orbit_eV": 2.5, "magnetic_order": "none"}, "notes_on_the_results": {"notes": ["The remaining notes are on the crystal's structure and ground state.", "The crystal lies 33 meV per atom above another structure of this formula, one from our own calculations in space group Cmc2_1.", "Another structure of this formula, one from the Materials Project in space group Pnma, lies 23 meV per atom below the crystal."]}, "run_times": {"this_property": ["HSE06 single point with band energies, 2 runs (8 atoms, 3×3×3 k-mesh): 20 s (bands at 4 k-points) and 20 s (bands at 1 k-point) on 16 vCPUs (Intel Xeon).", "HSE06+SOC single point with band energies (8 atoms, 3×3×3 k-mesh, bands at 1 k-point): 57 s on 16 vCPUs (Intel Xeon).", "Together these used 26 vCPU-minutes."]}}